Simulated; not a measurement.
{"formula": "Ba6BiB3S12", "space_group": "P2_1/c", "property": "an insulator's optical gap, which is its quasiparticle gap less the exciton's binding", "method": {"name": "G₀W₀ with the Bethe–Salpeter equation, starting from the crystal as relaxed in r²SCAN+rVV10", "program": "dft", "as_run": ["Optical gap by G₀W₀ and the Bethe–Salpeter equation, in the DFT code, from r²SCAN's states on its structure from r²SCAN+rVV10. Spin–orbit coupling, phonons and the ions' screening are left out."], "by_quantity": ["optical gap: G₀W₀ and the Bethe–Salpeter equation, for the lowest exciton, which may be dark or indirect"], "in_general": "The lowest singlet exciton's binding energy is taken off G₀W₀'s gap from r²SCAN, which copper can make 1 eV too low. Spin–orbit coupling, phonons and the ions' screening are left out. The result missed 45 measured optical gaps above 3 eV by 0.4 eV on average, against HSE06's 0.8. It was 0.3 eV too high in d⁰ and f⁰ oxides under 5 eV, probably partly because our basis is incomplete, and averaged 0.3 too low above 5 eV. The DFT code calculates the quasiparticle levels and solves the equation. Our own scripts extrapolate both in k-points and basis, subtract the binding from the gap, and use the Wannier–Mott formula for an exciton that is too wide.", "caveats": ["No parameter was fitted to measurement, but r²SCAN is G₀W₀'s usual start here because it came nearest to measured gaps in tests, which may have included this crystal."]}, "notes": ["Optical gap by G₀W₀ and the Bethe–Salpeter equation, in the DFT code, from r²SCAN's states on its structure from r²SCAN+rVV10. Spin–orbit coupling, phonons and the ions' screening are left out."], "structure": {"cell": {"a": 12.902, "b": 21.126, "c": 8.367, "beta": 101.57}, "sites": [["Ba", "4e", 0.0115, 0.158, 0.3689], ["Ba", "4e", 0.109, 0.6324, 0.6601], ["Ba", "4e", 0.2638, 0.0822, 0.0638], ["Ba", "4e", 0.2694, 0.0125, 0.5518], ["Ba", "4e", 0.3678, 0.638, 0.4065], ["Ba", "4e", 0.4849, 0.6665, 0.9723], ["Bi", "4e", 0.2604, 0.2451, 0.7392], ["B", "4e", 0.0573, 0.0061, 0.7694], ["B", "4e", 0.2365, 0.7203, 0.0293], ["B", "4e", 0.4711, 0.5316, 0.7339], ["S", "4e", 0.0783, 0.0185, 0.2401], ["S", "4e", 0.0931, 0.0853, 0.7101], ["S", "4e", 0.1104, 0.205, 0.0253], ["S", "4e", 0.1335, 0.7379, 0.3938], ["S", "4e", 0.1653, 0.5477, 0.3485], ["S", "4e", 0.2296, 0.6346, 0.0339], ["S", "4e", 0.2631, 0.1533, 0.4225], ["S", "4e", 0.3365, 0.5571, 0.732], ["S", "4e", 0.3462, 0.7401, 0.6617], ["S", "4e", 0.4093, 0.2061, 0.1149], ["S", "4e", 0.4342, 0.0886, 0.8154], ["S", "4e", 0.4943, 0.5493, 0.206]], "relaxed_in": "r²SCAN+rVV10", "starting_structure": "a measured one from the Crystallography Open Database"}, "values": {"optical_gap_by_G₀W₀_and_the_Bethe–Salpeter_equation_in_eV": 3.43, "energy_of_the_lowest_direct_exciton_by_G₀W₀_and_the_Bethe–Salpeter_equation_in_eV": 3.43, "excess_of_the_least_direct_gap_over_the_band_gap_by_G₀W₀_before_the_exciton_in_eV": 0, "binding_energy_of_the_exciton_that_the_optical_gap_counts_in_eV": 0.58, "band_gap_by_G₀W₀_before_the_exciton_in_eV": 4.01, "is_found_to_have_a_dark_or_weak_lowest_exciton_with_no_bright_line_within_0.4_eV_(counted_as_no_if_its_brightness_isn't_calculated)": false}, "notes_on_the_results": {"notes": ["Band gap by G₀W₀: 4.01 eV, direct, at a point near k = (0.04, 0, −0.12). Other k-points, in another valley or along a flat band, lie so near an edge in energy that whether the gap is direct is too close to tell. Taken at face value, the valence band is about as high at a point near k = (0.33, 0, −0.5) as at a point near k = (0.04, 0, −0.12), and the conduction band is 0.01 eV higher at the zone-boundary point k = (0.5, 0, 0) than at a point near k = (0.04, 0, −0.12). Here k is in the reciprocal axes of the conventional cell.", "On r²SCAN's bands, all moved by one shift, the equation binds the lowest singlet exciton by 0.58 eV below the least direct gap, with an electronic permittivity of 4.67 in the random-phase approximation, after numerical corrections to the 0.49 and 0.50 eV that meshes of 4 and 6 k-points give. On G₀W₀'s own levels, by a run on a coarse mesh, that becomes 0.58 eV.", "The lowest singlet is dark or weak. It sets the optical gap all the same, since it can still absorb a little, by itself or with a phonon. Where the first bright line lies isn't settled.", "Optical gap: 3.43 eV, with a numerical error of about 0.07 eV.", "Spin–orbit coupling narrows r²SCAN's gap by 0.34 eV, which isn't included."], "on_the_method": {"uncertainty_of_the_calculation": {"optical gap": "0.07 eV"}}}, "run_times": {"this_calculation": ["G₀W₀@r²SCAN quasiparticle energies with their ground state, 6 runs (88 atoms): from 3.5 min (1 k-point, 5,385 bands, 100 eV screening cutoff) to 2.3 h (1 k-point, 21,597 bands, 260 eV screening cutoff) on 60 vCPUs, summing to 3.0 h.", "r²SCAN+rVV10 single point with band energies (88 atoms, 6 k-points, bands at 1 k-point): 30 s on 16 vCPUs (Intel Xeon).", "r²SCAN single point, 2 runs (88 atoms): 19 s (6 k-points) and 97 s (24 k-points) on 16 vCPUs.", "r²SCAN single point with band energies, 7 runs (88 atoms): from 26 s (6 k-points, bands at 5 k-points) to 3.4 min (24 k-points, bands at 53 k-points) on 16 vCPUs, summing to 13 min.", "r²SCAN DFPT permittivity and Born charges with their ground state (88 atoms, 12 k-points, 72-point k-mesh for the field's response in a reduced basis): 43 min on 32 vCPUs (AMD EPYC).", "BSE@r²SCAN singlet and triplet excitons with their ground state and RPA screening, 4 runs (88 atoms): from 14 min (4 k-points, 129 valence and 12 conduction bands, 1,794 empty bands in the screening, 50 eV screening cutoff) to 61 min (4 k-points, 148 valence and 47 conduction bands, 5,855 empty bands in the screening, 110 eV screening cutoff) on 32 vCPUs, summing to 1.8 h.", "BSE@G₀W₀@r²SCAN singlet exciton with its quasiparticle energies and ground state (88 atoms, 4 k-points, 129 valence and 12 conduction bands, 5,073 empty bands in the screening, 100 eV screening cutoff): 3.0 h on 32 vCPUs (AMD EPYC).", "r²SCAN+SOC single point with band energies (88 atoms, 6 k-points, with a search for the band edges over many further k-points): 4.8 min on 16 vCPUs (AMD EPYC).", "Together these used 365 vCPU-hours."]}}